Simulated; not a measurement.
{"formula": "CsVO3", "space_group": "Pbcm", "property": "relaxed structure and ground state", "method": {"name": "PBE", "program": "VASP 6.6.1", "in_general": "The crystal is relaxed with density functional theory in VASP, a plane-wave PAW code, using PBE, a GGA functional, with spin. DFT starts from a learned potential's guess (PET-MAD or PET-OMat) where that lies near the starting structure, and from the starting structure too where the guess goes far. A few collinear magnetic orders are tried wherever a moment survives, and the relaxation keeps the starting symmetry unless such an order lowers it. All this is at 0 K, for perfectly ordered crystals, without zero-point energy, spin–orbit coupling, a Hubbard U or long-range dispersion forces. VASP gives the energies, forces and stresses, and our own optimiser moves the atoms and the cell, with the stress corrected for the finite cutoff."}, "structure": {"cell": {"a": 5.95, "b": 13.385, "c": 5.746}, "sites": [["Cs", "4d", 0.1926, 0.1003, 0.25], ["V", "4d", 0.3644, 0.8253, 0.25], ["O", "4c", 0.5612, 0.25, 0], ["O", "4d", 0.0965, 0.8589, 0.25], ["O", "4d", 0.4775, 0.4263, 0.25]], "relaxed_in": "PBE", "starting_structure": "a measured one from the Crystallography Open Database", "before_relaxation": {"space_group": "Pbcm", "cell": {"a": 5.393, "b": 12.249, "c": 5.786}, "sites": [["Cs", "4d", 0.0817, 0.099, 0.25], ["V", "4d", 0.4511, 0.8277, 0.25], ["O", "4c", 0.4545, 0.25, 0], ["O", "4d", 0.1512, 0.8459, 0.25], ["O", "4d", 0.4099, 0.4467, 0.25]]}}, "values": {"volume_Å3_per_atom": 22.88, "density_g_per_cm3": 3.37, "formation_energy_eV_per_atom": -2.386, "band_gap_eV": 2.97, "least_direct_gap_eV": 3.0, "magnetic_order": "none"}, "measured": ["Measured at an unlisted temperature: a = 5.393 Å, b = 12.249 Å and c = 5.786 Å (Hawthorne and Calvo, Journal of Solid State Chemistry 22, 157, 1977; COD 1527493). The relaxed volume is 19.7% larger. In the measured cell, the relaxed fractional coordinates put the farthest atom 0.60 Å from its measured place."], "notes_on_the_results": {"notes": ["Relaxed CsVO₃: space group Pbcm, 20 atoms in the primitive cell, 22.88 Å³ per atom, 3.37 g/cm³", "Neighbours: Cs has 9 O (8 at 3.05 to 3.39 and 1 at 3.87 Å) and 1 V at 3.82 Å [3 more O at 4.49 to 4.62 Å]. V has 4 O (1 at 1.65, 1 at 1.66 and 2 at 1.81 Å) [VO₄ tetrahedron, angles 105 to 113°]. O1 has 2 V at 1.81 Å (152° apart) and 2 Cs at 3.30 Å. O2 has 1 V at 1.66 Å and 4 Cs (1 at 3.28, 2 at 3.39 and 1 at 3.87 Å). O3 has 1 V at 1.65 Å and 3 Cs (1 at 3.05 and 2 at 3.35 Å). The shortest V–V distance is 3.51 Å.", "DFT ends in this structure from a learned potential's guess, which lay near the starting structure.", "Formation energy: −2.386 eV per atom, from bcc Cs (space group Im-3m), bcc V (space group Im-3m) and O₂ molecules.", "Magnetism: no moments survive from a start with parallel spins.", "Band gap (PBE): 2.97 eV, indirect, from a point near k = (0.5, 0, 0.42) to Γ. The least direct gap is 3.00 eV, at Γ. Here k is in the reciprocal axes of the conventional cell."]}, "run_times": {"this_calculation": ["VASP, PBE single point, 2 runs (20 atoms): 98 s (48 k-points) and 1.8 min (18 k-points, spin-polarised, light settings) on 32 vCPUs (AMD EPYC).", "The learned potential PET-OMat, finite-difference Hessian to precondition DFT's relaxation, 2 runs (20 atoms): 12 to 15 s each on 4 vCPUs (AMD EPYC).", "VASP, PBE relaxation, 2 runs (20 atoms): 3.2 min (12 k-points, 3 steps) and 10 min (18 k-points, 10 steps) on 32 vCPUs.", "VASP, PBE single point with band energies (20 atoms, 24 k-points, bands at 134 k-points): 8.0 min on 32 vCPUs (AMD EPYC).", "Together these used 13 vCPU-hours."]}}